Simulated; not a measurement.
{"reaction": "[Fe(NH₃)₂(H₂O)₄]³⁺ + NH₃ ⇌ [Fe(NH₃)₃(H₂O)₃]³⁺ + H₂O", "what": "Binding of NH₃, to give Fe(III) with 3 × ammonia, at a net charge of +3", "ligand": {"name": "ammonia", "as_a_neutral_molecule": "NH₃", "SMILES_without_its_movable_protons,_and_with_its_donors_numbered": "[NH3:1]"}, "about": "An equilibrium in water at 25 °C and infinite dilution, of the sort that decides what wet etches, cleans and polishes dissolve and keep in solution. A complex here has one central atom, and is given in its lowest form found, with whatever number of bound waters that has. Ions and ligands are crossed to fill series, so many of these species would really precipitate, polymerise or react further, or form too slowly to be seen, and none of that is considered.", "series": ["Binding of NH₃, to give M(III) with 3 × ammonia, at a net charge of +3", "Binding of L, with a charge of 0, to give Fe(III) with 3 × L, at a net charge of +3", "Binding of NH₃, to give Fe(III) with n × ammonia, at a net charge of +3"], "method": {"solvent": "There are two models of the water, both inside a continuum. The fuller one gives each solute 12 explicit outer waters, beyond any that are bound to its centre. The other has no outer waters. The continuum has no hydrogen bonds, and hydrates small or highly charged ions too weakly, so without outer waters a reaction that neutralises charge is often too favourable by many powers of ten.", "structures": "The learned potential OrbMol-v2, with a cheap continuum and corrections from DFT, searched the number of bound waters, the donors, the protons' places, the shape and the conformation. The lowest forms were then relaxed in B3LYP-D4 by PySCF, in C-PCM water with SMD's radii, with def2-SVP on H to F, def2-TZVP on heavier atoms (less the main groups' f functions), and diffuse functions on N, chalcogens and halogens. They were ranked by their free energy in ωB97M-V, the main method, less 8 kJ/mol for each bound water, which is our estimate of its gain from outer waters. The lowest was given outer waters, as were any close second and any likely form with one or two more bound waters, which may last only among outer ones. The lowest of those was then taken, by that method and the potential's vibrations, or by DFT's own where those were in doubt. It's used in every method. The model with no outer waters uses the form from which that cluster was begun, which needn't be its own lowest. Except under its clusters, a species is described below as it is with no outer waters.", "outer_waters": "The learned potential searched about 250 arrangements of the outer waters on that form, and B3LYP-D4 relaxed the whole of the likeliest cluster in which the solute keeps its protons and ligands. Its vibrations are from one-sided differences of DFT's forces, less the potential's estimate of their anharmonic error. A solute X has the chemical potential of X(H₂O)₁₂, less that of (H₂O)₁₂ at a twelfth of the liquid's concentration. One minimum so stands for the liquid's many arrangements. Bound waters may come off as it relaxes, which leaves more than 12 outer ones, and those further ones are subtracted at water's own chemical potential. The solute's conformation isn't searched again among the waters, so it may keep an inner hydrogen bond that they would really open. A free ligand, or an ion with only water's ligands, usually has the mean of two or three independent searches. Any CCSD(T) value with outer waters is ωB97M-V's, plus what CCSD(T) changes in the reaction without them, in which each proton is for this counted as H₃O⁺ less H₂O. There is none if a species has another form among the waters.", "free_energies": "All methods share the terms for nuclear motion: a rigid rotor with B3LYP-D4's unscaled harmonic vibrations, from differences of its forces, with Grimme's free-rotor entropy for modes under about 100 cm⁻¹. Small imaginary wavenumbers, which waters' nearly free turns often give, count as real. The terms include the spin's multiplicity and the symmetry number, which for a complex and its clusters is that of its donors on the nearest ideal polyhedron, halved if it's chiral and its ligand isn't. A linear complex has the whole molecule's, if that is larger. Other forms, conformers and orbital degeneracy aren't counted. Solutes are at 1 mol/L, and water is the pure liquid.", "stand_ins": "So it searched again, with a closed-shell element standing in for the centre, for the forms of [Fe(NH₃)₂(H₂O)₄]³⁺, and for the forms of [Fe(NH₃)₃(H₂O)₃]³⁺. DFT relaxed both results with the real element, and the second was taken if it was clearly lower or a new form.", "energies": "Final energies are single points by PySCF, in the def2-TZVPD basis with density fitting, in SMD's continuum of water at 25 °C, with SMD18's radii for Br and I and at least 2 Å for each metal. Elements past Kr have def2's scalar-relativistic core potentials, and there is no other relativity, no spin–orbit coupling and no counterpoise correction. The second continuum is C-PCM, with 1.2 times the van der Waals radii (1.32 Å for H, and at least 2.4 Å for metals) and no surface tensions. The values in a vacuum are on the same structures. There most ions with two or more negative charges don't bind their last electrons, which only the basis holds in. Open shells are unrestricted. Several fillings of the centre's open shell were tried where its levels lie close.", "water": "With outer waters, a water molecule's chemical potential is the step from (H₂O)₁₂ to (H₂O)₁₃, by the means of about 16 searches of each. Without them, it's that of one molecule in the continuum, at 55.34 mol/L.", "properties": "Charges, spins and Wiberg's bond orders are of ωB97M-V's orbitals in SMD, in intrinsic atomic orbitals that are built on the free atoms' Hartree–Fock orbitals. The frontier levels are that calculation's too, where the lowest empty one is often a diffuse state, and the dipole is about the centre of mass.", "tests": "Of 464 species that were searched again with twice the starts, 13 came out over 14 kJ/mol lower with outer waters, which is 2.5 powers of ten in a constant, and 13 as much higher. The largest fall was 25 kJ/mol. Of 925 searches of outer waters on ions that had several, 1 ended over 25 kJ/mol above their middle one, or the lower of two. Such a stray is left out, but wouldn't be noticed in a complex with a ligand, which nearly always has only one. In 189 reactions with no outer waters, ωB97M-V/def2-QZVPPD was 2.9 kJ/mol from the main method on average (4.2% of their free energies' mean size). In 189 reactions with no outer waters, ωB97M-V by Psi4 was 0.9 kJ/mol from the main method on average (1.3% of their free energies' mean size).", "runs": "The runs below include those on rival forms, whose warnings needn't apply to the forms that are used."}, "results": [{"model": "with 12 outer waters", "equation": "[Fe(NH₃)₂(H₂O)₄]³⁺ + NH₃ ⇌ [Fe(NH₃)₃(H₂O)₃]³⁺ + H₂O", "known_error": "Against 553 binding constants that were measured, or follow from measured constants, ωB97M-V's values with 12 outer waters were 2.5 powers of ten off on average (50% of their mean size), with a mean error of +1.8. The other methods' average misses were: PBE0-D3(BJ) 3.3, r²SCAN-D4 2.9, CCSD(T) 2.5 (on 131). Between like-charged cases that differ only in the ion or the ligand, the 2741 changes were off by 67% of their measured mean size, and 92% of the 1754 of a power of ten or more had the right sign. Within one oxidation state, the 2708 changes were off by 67% of their measured mean size, and 92% of the 1736 of a power of ten or more had the right sign. The check of ωB97M-V, whose marks were 2 powers of ten, 50% and 85%, was missed. For the 270 with a ligand that we class, like this one, as binding by one donor, the mean error was +0.3, with a standard deviation of 1.9. For the 19 with this ion, the mean error was +2.4, with a standard deviation of 4.2. For the 23 with this ligand, the mean error was +1.3, with a standard deviation of 1.1. Too few have this case's charges to give an error for those.", "scatter": "Independent searches of one solute's outer waters scatter by about 6 kJ/mol, which here is a standard deviation of about 1.5 in the value.", "log₁₀ K of binding": {"ωB97M-V": 2.1, "PBE0-D3(BJ)": 1.5, "r²SCAN-D4": 0.5}, "agreement": "The 3 methods agree in sign, and span 1.6, or 76% of ωB97M-V's value. They share the structures and the model of the water, whose errors aren't in that spread."}, {"model": "with no outer waters", "equation": "[Fe(NH₃)₂(H₂O)₄]³⁺ + NH₃ ⇌ [Fe(NH₃)₃(H₂O)₃]³⁺ + H₂O", "known_error": "Against 553 binding constants that were measured, or follow from measured constants, ωB97M-V's values with no outer waters were 9.3 powers of ten off on average (185% of their mean size), with a mean error of +9.3. The other methods' average misses were: PBE0-D3(BJ) 10.0, r²SCAN-D4 10.1, LC-ωPBE-D3(BJ) 10.4, CCSD(T) 9.1 (on 188). Between like-charged cases that differ only in the ion or the ligand, the 2741 changes were off by 121% of their measured mean size, and 93% of the 1754 of a power of ten or more had the right sign. Within one oxidation state, the 2708 changes were off by 120% of their measured mean size, and 93% of the 1736 of a power of ten or more had the right sign. The check of ωB97M-V, whose marks were 2 powers of ten, 50% and 85%, was missed. For the 270 with a ligand that we class, like this one, as binding by one donor, the mean error was +6.9, with a standard deviation of 5.1. For the 19 with this ion, the mean error was +18.2, with a standard deviation of 9.7. For the 23 with this ligand, the mean error was +3.0, with a standard deviation of 1.5. Too few have this case's charges to give an error for those.", "log₁₀ K of binding": {"ωB97M-V": 6.1, "PBE0-D3(BJ)": 6.9, "r²SCAN-D4": 6.0, "LC-ωPBE-D3(BJ)": 7.3}, "agreement": "The 4 methods agree in sign, and span 1.3, or 21% of ωB97M-V's value. They share the structures and the model of the water, whose errors aren't in that spread.", "in_another_continuum": {"ωB97M-V in C-PCM": 7.2}}], "free_energy's_parts_kJ_per_mol": {"ωB97M-V energy in a vacuum": -60.9, "ωB97M-V SMD solvation": 13.7, "B3LYP-D4 nuclear motion, with spin and symmetry": 12.4, "total with no outer waters": -34.8, "ωB97M-V change to the model with outer waters": 22.7, "total with 12 outer waters": -12.0}, "species": [{"species": "[Fe(NH₃)₂(H₂O)₄]³⁺", "spin": "sextet", "spins_tried": ["sextet"], "ωB97M-V_⟨S²⟩": 8.754, "coordination_number": 6, "shape": "octahedral", "opposite_each_other": ["H₂O and H₂O", "H₂O and NH₃", "H₂O and NH₃"], "bonds_to_the_centre": [{"donor": "NH₃", "B3LYP-D4_lengths_Å": [2.096, 2.099], "ωB97M-V_bond_orders": [0.32, 0.32]}, {"donor": "H₂O", "B3LYP-D4_lengths_Å": [2.057, 2.06, 2.075, 2.077], "ωB97M-V_bond_orders": [0.25, 0.25, 0.23, 0.22]}], "ωB97M-V_charges_e": {"Fe": 1.98, "NH₃, on average": 0.22, "H₂O, on average": 0.15}, "ωB97M-V_spin_on_the_centre": 4.39, "most_positive_proton": {"on": "O", "ωB97M-V_charge_e": 0.456, "B3LYP-D4_bond_length_Å": 0.974}, "ωB97M-V_levels_eV": {"highest filled": -11.776, "lowest empty": -2.397}, "ωB97M-V_dipole_D": 2.96, "ωB97M-V_SMD_solvation_energy_kJ_per_mol": -1901.0, "B3LYP-D4_zero_point_energy_kJ_per_mol": 461.5, "symmetry_number": 2, "searched": {"relaxations by the learned potential": 528, "constitutions ranked by DFT": 20, "forms that DFT began to relax": 22}, "its_clusters_with_outer_waters": [{"hydrogen_bonds_given_to_the_outer_waters": 8, "hydrogen_bonds_taken_from_them": 1, "ωB97M-V_charge_on_them_e": 0.72, "B3LYP-D4_bonds_to_the_centre_Å": {"NH₃": [2.132, 2.136], "H₂O": [2.016, 2.039, 2.042, 2.083]}, "ωB97M-V_chemical_potential_less_that_with_no_outer_waters_kJ_per_mol": -70.7}]}, {"species": "NH₃", "spin": "singlet", "most_positive_proton": {"on": "N", "ωB97M-V_charge_e": 0.304, "B3LYP-D4_bond_length_Å": 1.023}, "ωB97M-V_most_negative_donor's_charge_e": -0.91, "ωB97M-V_levels_eV": {"highest filled": -10.225, "lowest empty": 1.528}, "ωB97M-V_dipole_D": 2.06, "ωB97M-V_SMD_solvation_energy_kJ_per_mol": -13.8, "B3LYP-D4_zero_point_energy_kJ_per_mol": 88.7, "symmetry_number": 3, "searched": {"relaxations by the learned potential": 88, "constitutions ranked by DFT": 1, "forms that DFT began to relax": 1}, "its_clusters_with_outer_waters": [{"hydrogen_bonds_given_to_the_outer_waters": 0, "hydrogen_bonds_taken_from_them": 1, "ωB97M-V_charge_on_them_e": -0.11, "ωB97M-V_chemical_potential_less_that_with_no_outer_waters_kJ_per_mol": 13.4}, {"hydrogen_bonds_given_to_the_outer_waters": 0, "hydrogen_bonds_taken_from_them": 1, "ωB97M-V_charge_on_them_e": -0.12, "ωB97M-V_chemical_potential_less_that_with_no_outer_waters_kJ_per_mol": 7.4}, {"hydrogen_bonds_given_to_the_outer_waters": 1, "hydrogen_bonds_taken_from_them": 1, "ωB97M-V_charge_on_them_e": -0.1, "ωB97M-V_chemical_potential_less_that_with_no_outer_waters_kJ_per_mol": 12.0}]}, {"species": "[Fe(NH₃)₃(H₂O)₃]³⁺", "spin": "sextet", "spins_tried": ["sextet", "doublet"], "ωB97M-V_⟨S²⟩": 8.754, "coordination_number": 6, "shape": "octahedral", "opposite_each_other": ["H₂O and NH₃", "H₂O and NH₃", "H₂O and NH₃"], "bonds_to_the_centre": [{"donor": "NH₃", "B3LYP-D4_lengths_Å": [2.105, 2.105, 2.107], "ωB97M-V_bond_orders": [0.32, 0.32, 0.31]}, {"donor": "H₂O", "B3LYP-D4_lengths_Å": [2.088, 2.091, 2.092], "ωB97M-V_bond_orders": [0.21, 0.21, 0.21]}], "ωB97M-V_charges_e": {"Fe": 1.96, "NH₃, on average": 0.21, "H₂O, on average": 0.14}, "ωB97M-V_spin_on_the_centre": 4.38, "most_positive_proton": {"on": "O", "ωB97M-V_charge_e": 0.453, "B3LYP-D4_bond_length_Å": 0.973}, "ωB97M-V_levels_eV": {"highest filled": -11.689, "lowest empty": -2.194}, "ωB97M-V_dipole_D": 2.42, "ωB97M-V_SMD_solvation_energy_kJ_per_mol": -1870.3, "B3LYP-D4_zero_point_energy_kJ_per_mol": 497.2, "symmetry_number": 3, "searched": {"relaxations by the learned potential": 1056, "constitutions ranked by DFT": 32, "forms that DFT began to relax": 39}, "other_forms": [{"form": "[Fe(NH₃)₃(H₂O)₃]³⁺", "spin": "doublet", "shape": "octahedral", "donors": {"NH₃": 3, "H₂O": 3}, "free_energy_above_it_with_no_outer_waters_kJ_per_mol": {"ωB97M-V": 35.7, "PBE0-D3(BJ)": 66.0, "r²SCAN-D4": 30.7, "LC-ωPBE-D3(BJ)": 24.0}}, {"form": "[Fe(NH₃)₃(H₂O)₄]³⁺", "spin": "sextet", "shape": "capped octahedral", "donors": {"NH₃": 3, "H₂O": 4}, "free_energy_above_it_with_no_outer_waters_kJ_per_mol": {"ωB97M-V": 43.7, "PBE0-D3(BJ)": 47.1, "r²SCAN-D4": 34.6, "LC-ωPBE-D3(BJ)": 50.0}}, {"form": "[Fe(NH₃)₃(H₂O)₃]³⁺", "spin": "doublet", "shape": "octahedral", "donors": {"NH₃": 3, "H₂O": 3}, "free_energy_above_it_with_no_outer_waters_kJ_per_mol": {"ωB97M-V": 41.1, "PBE0-D3(BJ)": 72.0, "r²SCAN-D4": 36.5, "LC-ωPBE-D3(BJ)": 29.8}}], "B3LYP-D4_harmonic_wavenumbers_cm⁻¹": "20 50 61 88 97 110 111 131 146 152 160 169 199 208 213 293 298 341 376 380 422 424 427 434 604 617 627 645 647 665 675 694 700 1226 1232 1239 1561 1562 1564 1567 1569 1570 1598 1602 1604 3425 3426 3430 3536 3538 3538 3540 3540 3541 3715 3718 3722 3793 3795 3796", "B3LYP-D4_atoms_Å": "Fe 0.000 0.000 0.000; N -0.742 1.016 1.687; H -0.118 0.892 2.492; H -0.823 2.025 1.517; H -1.671 0.680 1.965; N -1.155 -1.720 0.371; H -1.076 -2.375 -0.414; H -0.851 -2.219 1.215; H -2.150 -1.503 0.490; N -1.518 0.816 -1.211; H -1.256 1.753 -1.535; H -1.694 0.242 -2.043; H -2.410 0.905 -0.710; O 1.556 -0.924 1.050; O 0.847 -0.830 -1.719; O 1.275 1.627 -0.316; H 2.018 1.498 -0.932; H 0.847 -0.345 -2.563; H 2.357 -0.391 1.195; H 1.384 -1.402 1.881; H 1.619 2.157 0.425; H 1.728 -1.234 -1.630", "forms_compared_with_outer_waters": {"about": "Each is from its own search, and as DFT left it. Their free energies are by ωB97M-V and the learned potential's vibrations, and are unsure by about 10 kJ/mol. ", "forms": [{"form": "[Fe(NH₃)₃(H₂O)₃]³⁺", "spin": "sextet", "shape": "octahedral", "donors": {"NH₃": 3, "H₂O": 3}, "free_energy_kJ_per_mol": 0}, {"form": "[Fe(NH₃)₃(H₂O)₃]³⁺", "spin": "doublet", "shape": "octahedral", "donors": {"NH₃": 3, "H₂O": 3}, "free_energy_kJ_per_mol": 13}]}, "its_clusters_with_outer_waters": [{"hydrogen_bonds_given_to_the_outer_waters": 8, "hydrogen_bonds_taken_from_them": 2, "ωB97M-V_charge_on_them_e": 0.62, "B3LYP-D4_bonds_to_the_centre_Å": {"NH₃": [2.126, 2.138, 2.141], "H₂O": [2.044, 2.056, 2.062]}, "ωB97M-V_chemical_potential_less_that_with_no_outer_waters_kJ_per_mol": -46.1}], "the_first_cluster's_B3LYP-D4_atoms_Å": "Fe 0.000 0.000 0.000; N -0.747 1.308 1.521; H -0.435 1.020 2.452; H -0.420 2.268 1.379; H -1.771 1.337 1.540; N -1.284 -1.527 0.733; H -0.978 -2.444 0.395; H -1.295 -1.575 1.756; H -2.254 -1.386 0.414; N -1.503 0.788 -1.299; H -1.634 1.789 -1.128; H -1.231 0.694 -2.283; H -2.412 0.321 -1.169; O 1.464 -0.783 1.213; O 0.591 -1.164 -1.597; O 1.289 1.486 -0.555; H 1.939 1.261 -1.288; H 0.542 -0.672 -2.465; H 2.428 -0.685 0.957; H 1.354 -1.709 1.582; H 1.820 1.941 0.179; H 1.530 -1.503 -1.555; O 3.175 -1.774 -1.674; H 3.571 -2.590 -2.015; H 3.631 -1.558 -0.825; O 3.123 0.947 -2.389; H 3.831 1.340 -1.833; H 3.251 -0.023 -2.306; O 2.612 2.732 1.315; H 2.475 2.186 2.134; H 2.060 3.547 1.416; O 4.049 -0.638 0.611; H 4.628 -0.961 1.317; H 4.391 0.254 0.347; O 1.115 -3.203 2.207; H 1.321 -3.903 1.567; H 1.695 -3.382 2.964; O 2.172 1.015 3.372; H 1.395 1.301 3.906; H 1.833 0.316 2.781; O 4.678 1.862 -0.249; H 4.046 2.351 0.330; H 5.545 2.277 -0.121; O 0.933 4.885 1.302; H 0.302 4.937 2.036; H 0.405 4.579 0.525; O -3.905 -0.816 -0.503; H -4.626 -0.431 0.020; H -4.341 -1.447 -1.097; O -0.309 3.789 -0.908; H 0.294 3.018 -0.967; H -0.169 4.288 -1.726; O 0.572 0.458 -3.714; H 0.624 0.106 -4.616; H 1.447 0.853 -3.540; O 0.007 1.894 4.872; H -0.619 1.199 5.129; H -0.535 2.544 4.398"}], "run_times": ["a search by a learned potential (OrbMol-v2, with a cheap continuum), with single points by B3LYP-D4 in C-PCM water in PySCF, 6 runs (3 to 25 atoms): 18 to 343 s each on 8 vCPUs (AMD EPYC, Intel Xeon).", "relaxation of the likeliest forms by B3LYP-D4 in C-PCM water, in PySCF, 8 runs (21 to 25 atoms): 189 to 2,082 s each on 8 vCPUs (AMD EPYC, Intel Xeon).", "a search by a learned potential (OrbMol-v2, with a cheap continuum), with single points and forces by B3LYP-D4 in C-PCM water in PySCF, 3 runs (22 to 25 atoms): 310 to 399 s each on 8 vCPUs (Intel Xeon).", "a search by a learned potential (OrbMol-v2, with a cheap continuum and a closed-shell stand-in for the centre), with single points and forces by B3LYP-D4 in C-PCM water in PySCF, 2 runs (21 to 22 atoms): 305 to 387 s each on 8 vCPUs (AMD EPYC).", "relaxation of the likeliest forms by B3LYP-D4 in C-PCM water, in PySCF, 2 runs (3 to 4 atoms): 17 to 23 s each on 4 vCPUs (AMD EPYC).", "vibrations by B3LYP-D4 in C-PCM water, in PySCF, 2 runs (3 to 4 atoms): 5 to 7 s each on 4 vCPUs (AMD EPYC).", "def2-TZVPD single points in PySCF, in four functionals in SMD water, and in ωB97M-V also in C-PCM and a vacuum, 14 runs (3 to 25 atoms): 11 to 842 s each on 4 vCPUs (AMD EPYC, Intel Xeon).", "vibrations by B3LYP-D4 in C-PCM water, in PySCF, 5 runs (21 to 25 atoms): 454 to 626 s each on 16 vCPUs (AMD EPYC).", "a search of outer waters by a learned potential (OrbMol-v2, with a cheap continuum), 6 runs (40 to 58 atoms): 514 to 1,246 s each on 32 vCPUs (AMD EPYC, Intel Xeon).", "relaxation with outer waters by B3LYP-D4 in C-PCM water, in PySCF, 6 runs (40 to 58 atoms): 252 to 2,108 s each on 16 vCPUs (AMD EPYC, Intel Xeon).", "def2-TZVPD single points in PySCF, in three functionals in SMD water, 3 runs (57 to 58 atoms): 1,586 to 2,680 s each on 16 vCPUs (AMD EPYC, Intel Xeon).", "vibrations with outer waters by B3LYP-D4 in C-PCM water, in PySCF, 9 runs (40 to 58 atoms): 763 to 2,397 s each on 32 vCPUs (AMD EPYC).", "def2-TZVPD single points in PySCF, in three functionals in SMD water, 3 runs (40 atoms): 663 to 699 s each on 8 vCPUs (AMD EPYC)."]}